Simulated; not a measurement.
{"formula": "Ca3Ti2O7", "space_group": "Cmc2_1", "property": "point defect", "of": {"defect": "interstitial H"}, "method": {"name": "DD-RSH-CAM supercell at one k-point, with the atoms held where r²SCAN left them after a search in PBEsol, and corrected for its size", "program": "VASP 6.6.1, with our DFT code for the band gap and the permittivities, and pydefect 0.10.1 for the correction", "known_error": "Hydrogen's levels were 0.13 eV from measured ones on average in eight semiconductors, though in wide gaps it came out deep where a shallow state is also seen."}, "notes": ["Charges from +1 to −1 were calculated, in a supercell of 96 atoms whose images lie 10.9 Å apart. There, at one mean-value k-point, away from Γ, VASP relaxed eleven defect structures with PBEsol, and then, with r²SCAN, the best at each charge that the defect held. A relaxation stops, often at its first step in the second functional, once it is predicted to gain under 4 meV more in the first or 8 meV in the second, and that gain is counted. One that runs out of steps may have up to 50 meV left. The size correction (after Kumagai and Oba) uses a static permittivity of 25 to 100 by axis.", "VASP then ran DD-RSH-CAM on three of the defect's structures and on the perfect cell, with the atoms held. Those are the states that were stable in r²SCAN or might become so, and the hybrid hasn't tested any other charge. The valence-band top is the perfect cell's highest level, moved by r²SCAN's step from its k-point to the true top, and the gap of 5.3 eV is DD-RSH-CAM's by our DFT code. DD-RSH-CAM's share of exact exchange falls from 100% at short range to 20% at long range, which is the inverse of the crystal's electronic permittivity, and is half way between at 0.3 Å. Where a band edge is made of d levels whose shell isn't full, DD-RSH-CAM's gap can be far too wide: by 1 to 3 eV in the monoxides from MnO to NiO (Liu et al., 2020, J. Phys.: Condens. Matter 32, 015502). In our tests it is 0.7 eV too wide in TiO₂, whose shell is empty, and in LiCoO₂, whose cobalt has no moment, it is 6.5 eV where HSE06 gives 4.2.", "Only its likeliest places were calculated, so a lower one may have been missed. Only the nearest neighbours are listed, so longer bonds may be left out.", "The remaining notes are on the crystal's structure and ground state.", "The gap in r²SCAN is typically 20 to 30% too narrow, by our tests."], "caution": "Some of these results are doubtful; see the notes after them.", "values": {"host_band_gap_eV": 5.29, "stable_charges": [1, -1], "transition_levels": [{"charges": "+1/-1", "above_valence_band_eV": 4.64, "below_conduction_band_eV": 0.65}]}, "structure": {"cell": {"a": 19.385, "b": 5.406, "c": 5.451}, "sites": [["Ca", "4a", 0, 0.2462, 0], ["Ca", "8b", 0.1876, 0.2415, 0.0761], ["Ti", "8b", 0.0996, 0.2499, 0.5438], ["O", "4a", 0, 0.3215, 0.5516], ["O", "8b", 0.0843, 0.0388, 0.2446], ["O", "8b", 0.1121, 0.4601, 0.824], ["O", "8b", 0.1976, 0.1861, 0.5164]], "relaxed_in": "r²SCAN", "starting_structure": "a calculated one from the Materials Project"}, "ground_state": {"method": "r²SCAN", "program": "our DFT code", "energy_above_hull_meV_per_atom": 11, "magnetic_order": "none"}, "notes_on_the_results": {"notes": ["As the Fermi level rises through the gap, the defect's charge goes from +1 to −1. (+1/−1) lies 4.64 eV above the valence-band top and 0.65 eV below the conduction-band bottom. It takes more than one electron at once (negative U), and there the charge 0 lies 0.22 eV higher.", "Counting from the valence-band top, the study from r²SCAN's energies, in HSE06's gap of 4.1 eV, has (+1/−1) at 3.76 eV. That puts (+1/−1) 0.30 eV below HSE06's conduction-band bottom.", "At a charge of +1, it has 1 O at 0.98 Å. At a charge of −1, it has 4 Ca at 2.16 to 2.23 Å and 4 O at 2.37 to 2.62 Å.", "At a charge of 0, DD-RSH-CAM leaves a force of 1.7 eV/Å, net of any in the perfect cell, on an atom of a localised state that misses being stable by 0.22 eV, so that state might gain up to some tenths of an eV by relaxing."]}, "run_times": {"this_property": ["Our DFT code, r²SCAN DFPT permittivity and Born charges with their ground state (24 atoms, 75 k-points, further k-points of its own for the field's response): 49 s on 4 vCPUs (AMD EPYC 9R45).", "Our DFT code, RPA@r²SCAN dielectric matrix at one q-point with its ground state (24 atoms, 4 k-points, 1,191 empty bands, 150 eV screening cutoff): 54 s on 16 vCPUs (AMD EPYC).", "Our DFT code, DD-RSH-CAM single point (24 atoms, 36 k-points): 84 s on 16 vCPUs (AMD EPYC).", "Our DFT code, DD-RSH-CAM's screened stand-in single point with band energies (24 atoms, 36 k-points, bands at 3 k-points): 2.5 min on 16 vCPUs (AMD EPYC).", "Our DFT code, r²SCAN single point (24 atoms, 36 k-points): 16 s on 4 vCPUs (AMD EPYC).", "Our DFT code, HSE06 single point with band energies (24 atoms, 36 k-points, bands at 3 k-points): 1.9 min on 16 vCPUs (AMD EPYC).", "Our DFT code, r²SCAN single point with band energies (24 atoms, 72 k-points, bands at 4 k-points): 28 s on 4 vCPUs (AMD EPYC).", "Our DFT code, r²SCAN DFPT Γ-point phonons, permittivity and Born charges with their ground state (24 atoms, 75 k-points, further k-points of its own for the field's response): 2.0 min on 16 vCPUs (AMD EPYC).", "pydefect, finite-size charge corrections, 16 runs: 2 to 5 s each on 4 vCPUs, summing to 47 s.", "Its runs, timed or not, include those on the perfect crystal, and the semilocal search for the defect's structures."]}}